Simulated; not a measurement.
{"formula": "YbNi4Cd", "space_group": "F-43m", "property": "a calculation that gave no result", "of": {"calculation": "small strains"}, "method": {"name": "small strains, for the crystal as relaxed in r²SCAN", "program": "The DFT code for the ground state"}, "notes": ["The remaining notes are on the crystal's structure and ground state.", "r²SCAN binds trivalent Yb too weakly, by about 0.6 eV for each Yb atom beyond its usual error, and divalent YbCl₂ by 0.4, in our tests against measurement. It also puts Yb's filled 4f levels too high, which narrows the gap of a compound of divalent Yb or closes it.", "r²SCAN can give a metal moments that are too large, or that the real one lacks, and can choose the wrong order."], "structure": {"cell": {"a": 6.938}, "sites": [["Yb", "4a", 0, 0, 0], ["Ni", "16e", 0.6243, 0.6243, 0.6243], ["Cd", "4c", 0.25, 0.25, 0.25]], "relaxed_in": "r²SCAN", "starting_structure": "a calculated one from the Materials Project"}, "ground_state": {"method": "r²SCAN", "program": "dft", "energy_above_hull_meV_per_atom": 0, "magnetic_order": "antiferromagnetic"}, "notes_on_the_results": {"notes": ["A strained cell's electrons did not reach self-consistency."]}, "run_times": {"this_calculation": ["r²SCAN relaxation in a fixed cell for the elastic constants, with its SCF unconverged, 10 runs (12 atoms, 12×12×12 k-mesh, spin-polarised): 24 to 53 min each on 16 vCPUs (AMD EPYC), summing to 6.1 h."]}}